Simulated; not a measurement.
{"formula": "Ba2CaCrN4", "space_group": "Pmmn", "property": "elastic stiffness", "method": {"name": "r²SCAN, from the stresses under strains of about 1% with the atoms relaxed, at 0 K", "program": "dft", "known_error": "In our tests of r²SCAN on semiconductors and insulators without moments, the bulk modulus was typically 6% from the measured one (167 crystals), and the shear modulus 4%, mostly too high (57)."}, "notes": ["The constants are the independent ones, in Voigt's notation, with x along a and y in the plane of a and b."], "values": {"bulk_modulus_GPa": null, "shear_modulus_GPa": null, "young_modulus_GPa": null, "poisson_ratio": null, "elastically_stable": false, "elastic_constants_GPa": {"C11": 137, "C12": 51.6, "C13": 31.8, "C22": 133, "C23": 72.2, "C33": 128, "C44": -44.7, "C55": 16.9, "C66": 49.1}, "density_g_per_cm3": 4.89}, "structure": {"origin_choice": 2, "cell": {"a": 5.958, "b": 7.669, "c": 6.284}, "sites": [["Ba", "4e", 0.25, 0.0046, 0.231], ["Ca", "2a", 0.25, 0.25, 0.7653], ["Cr", "2b", 0.25, 0.75, 0.8057], ["N", "4e", 0.25, 0.5574, 0.6605], ["N", "4f", 0.5172, 0.25, 0.024]], "relaxed_in": "r²SCAN", "starting_structure": "a calculated one from the Alexandria database"}, "ground_state": {"method": "r²SCAN", "program": "dft", "energy_above_hull_meV_per_atom": 96, "magnetic_order": "none"}, "notes_on_the_results": {"notes": ["The crystal is mechanically unstable, and has no moduli: the strain ε₄ lowers its energy.", "The remaining notes are on the crystal's structure and ground state.", "At its size, the gap in r²SCAN is typically 20 to 40% too narrow, by our tests, and can be under half the real one."]}, "run_times": {"this_property": ["r²SCAN relaxation in a fixed cell for the elastic constants, 7 runs (16 atoms, 72 k-points): from 5 s (2 steps) to 15 s (5 steps) on 16 vCPUs, summing to 67 s."]}}